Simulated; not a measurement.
{"formula": "C6H5IN2O2", "space_group": "P-1", "property": "electric field gradients and quadrupole couplings", "method": {"name": "r²SCAN+rVV10", "program": "dft", "known_error": "In our tests on 74 crystals, 83 quadrupole couplings of various elements lay typically 10% from the measured ones, and within 25% four times in five, though small ones can be far off."}, "notes": ["The gradients are for atoms at rest. Vzz is the tensor's principal value of largest size. A coupling is the size of eQVzz/h, for the isotope's tabulated quadrupole moment Q (Stone, IAEA, INDC(NDS)-0833, 2021). A site's number counts its element's sites in the structure's order.", "Spin–orbit coupling is left out, which can move the gradients at and beside I. In our tests it moved some heavy elements' by next to nothing, and Bi's in Bi₂Se₃ by over half.", "Our tests had no ²H, and no ¹⁴N in a molecule. Where water or a CH₃, NH₃ or NH₄ group turns, a measured coupling is an average, and can be far smaller."], "caution": "Some of these results are doubtful; see the notes after them.", "values": {"sites": {"C1": {"Vzz_1e21_V_per_m2": 2.34, "asymmetry": 0.85}, "C2": {"Vzz_1e21_V_per_m2": 2.5, "asymmetry": 0.31}, "C3": {"Vzz_1e21_V_per_m2": -3.1, "asymmetry": 0.72}, "C4": {"Vzz_1e21_V_per_m2": -2.59, "asymmetry": 0.62}, "C5": {"Vzz_1e21_V_per_m2": 1.99, "asymmetry": 0.27}, "C6": {"Vzz_1e21_V_per_m2": 2.82, "asymmetry": 0.23}, "H1": {"Vzz_1e21_V_per_m2": 3.57, "asymmetry": 0.17, "isotope": "2H", "quadrupole_coupling_size_MHz": 0.247, "highest_NQR_line_MHz": 0.196}, "H2": {"Vzz_1e21_V_per_m2": 2.87, "asymmetry": 0.06, "isotope": "2H", "quadrupole_coupling_size_MHz": 0.198, "highest_NQR_line_MHz": 0.152}, "H3": {"Vzz_1e21_V_per_m2": 3.6, "asymmetry": 0.18, "isotope": "2H", "quadrupole_coupling_size_MHz": 0.249, "highest_NQR_line_MHz": 0.198}, "H4": {"Vzz_1e21_V_per_m2": 2.86, "asymmetry": 0.07, "isotope": "2H", "quadrupole_coupling_size_MHz": 0.198, "highest_NQR_line_MHz": 0.152}, "H5": {"Vzz_1e21_V_per_m2": 2.86, "asymmetry": 0.07, "isotope": "2H", "quadrupole_coupling_size_MHz": 0.198, "highest_NQR_line_MHz": 0.152}, "O1": {"Vzz_1e21_V_per_m2": -21.6, "asymmetry": 0.72, "isotope": "17O", "quadrupole_coupling_size_MHz": 13.4, "highest_NQR_line_MHz": 3.71}, "O2": {"Vzz_1e21_V_per_m2": -21.8, "asymmetry": 0.72, "isotope": "17O", "quadrupole_coupling_size_MHz": 13.5, "highest_NQR_line_MHz": 3.74}, "N1": {"Vzz_1e21_V_per_m2": -8.57, "asymmetry": 0.26, "isotope": "14N", "quadrupole_coupling_size_MHz": 4.24, "highest_NQR_line_MHz": 3.46}, "N2": {"Vzz_1e21_V_per_m2": -2.53, "asymmetry": 0.26, "isotope": "14N", "quadrupole_coupling_size_MHz": 1.25, "highest_NQR_line_MHz": 1.02}, "I": {"Vzz_1e21_V_per_m2": 109, "asymmetry": 0.12, "Vzz_axis": "towards a neighbouring C", "isotope": "127I", "quadrupole_coupling_size_MHz": 1805, "highest_NQR_line_MHz": 540}}}, "structure": {"cell": {"a": 6.287, "b": 7.371, "c": 8.197, "alpha": 73.13, "beta": 85.88, "gamma": 86.13}, "sites": [["C", "2i", 0.0569, 0.1697, 0.1516], ["C", "2i", 0.0642, 0.6661, 0.1897], ["C", "2i", 0.1351, 0.2434, 0.848], ["C", "2i", 0.1444, 0.736, 0.886], ["C", "2i", 0.1981, 0.1633, 0.0132], ["C", "2i", 0.2029, 0.6562, 0.053], ["H", "2i", 0.0505, 0.1359, 0.408], ["H", "2i", 0.1085, 0.606, 0.3203], ["H", "2i", 0.2644, 0.0307, 0.329], ["H", "2i", 0.3547, 0.0937, 0.0361], ["H", "2i", 0.3594, 0.5866, 0.0774], ["O", "2i", 0.2304, 0.2957, 0.5613], ["O", "2i", 0.4683, 0.1653, 0.7432], ["N", "2i", 0.1105, 0.0788, 0.315], ["N", "2i", 0.2871, 0.2336, 0.7087], ["I", "2i", 0.3638, 0.7217, 0.6847]], "relaxed_in": "r²SCAN+rVV10", "starting_structure": "a measured one from the Crystallography Open Database"}, "ground_state": {"method": "r²SCAN+rVV10", "program": "dft", "energy_above_hull_meV_per_atom": 433, "magnetic_order": "none"}, "notes_on_the_results": {"notes": ["By Löwdin's projections, I's p orbital along the axis of Vzz holds 1.08 electrons, and the two across it 1.92 each on average. These counts move charge from anions to cations, so they compare only between sites with like neighbours, and to about 0.03 electron. In our tests such counts followed large changes of a gradient, but not always those of about 10%.", "Where the asymmetry is near 1, Vzz's sign and axis say little.", "The remaining notes are on the crystal's structure and ground state.", "In our tests on crystals of molecules, so narrow a gap in r²SCAN+rVV10 was typically 25 to 40% narrower than HSE06's, which may itself be too narrow."]}, "run_times": {"this_property": ["r²SCAN+rVV10 single point with electric field gradients (32 atoms, 120 k-points): 14 s on 16 vCPUs (AMD EPYC).", "r²SCAN+rVV10 single point (32 atoms, 120 k-points): 32 s on 16 vCPUs (AMD EPYC).", "Together these used 12 vCPU-minutes."]}}